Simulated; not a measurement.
{"formula": "Mg3V2O8", "space_group": "R-3m", "property": "dielectric response", "method": {"name": "r²SCAN perturbation theory, at 0 K", "program": "dft", "known_error": "In our tests against measurements, in r²SCAN, electronic permittivities under 5, in transition metals' compounds, were typically 10% off (4 crystals), and static ones under 20 were 4% off (85, mostly measured at room temperature)."}, "notes": ["The indices and the reflectance, at normal incidence, hold well below the gap and above the vibrations, and the polarisability is by Clausius and Mossotti's relation. A single permittivity is a mean over directions, and the single index and the reflectance follow from the mean electronic permittivity. The principal indices are listed lowest first, and the birefringence is their spread.", "Tensors have x along a and y in the plane of a and b, and a Born tensor is that of the atom at its site's listed position, with a row for each direction of the field. An element's sites are numbered in the structure's order.", "The listed frequencies are harmonic, at Γ and transverse, with each degenerate set given once. Stability away from Γ wasn't calculated.", "The remaining notes are on the crystal's structure and ground state.", "In our tests on thirteen oxides of pentavalent V, the gap in r²SCAN was from 13% narrower than the measured one to 30% wider, and more often wider."], "caution": "The crystal's structure or ground state is in some doubt; see the notes after the results.", "values": {"static_permittivity": 8.72, "electronic_permittivity": 3.47, "ionic_permittivity": 5.25, "refractive_index": 1.86, "principal_refractive_indices": [1.85, 1.85, 1.889], "birefringence": 0.039, "reflectance_below_the_gap": 0.091, "electronic_polarisability_Å3_per_formula_unit": 15.3, "static_permittivity_tensor": [[8.44, 0, 0], [0, 8.44, 0], [0, 0, 9.27]], "electronic_permittivity_tensor": [[3.42, 0, 0], [0, 3.42, 0], [0, 0, 3.57]], "born_charges_e": [{"site": "Mg", "mean": 2.45, "tensor": [[3.21, 0, 0], [0, 1.62, 0.56], [0, 0.58, 2.53]]}, {"site": "V", "mean": 3.26, "tensor": [[3.13, 0, 0], [0, 3.13, 0], [0, 0, 3.52]]}, {"site": "O1", "mean": -2.0, "tensor": [[-1.35, 0, 0], [0, -1.35, 0], [0, 0, -3.31]]}, {"site": "O2", "mean": -1.65, "tensor": [[-2.19, 0.67, 0.69], [0.67, -1.41, -0.4], [0.61, -0.35, -1.34]]}], "infrared_active_frequencies_cm-1": [189, 262, 307, 332, 338, 339, 424, 499, 500, 693, 840, 867], "permittivity_that_each_adds": [0.0, 0.86, 0.32, 1.34, 1.0, 0.08, 0.4, 0.11, 0.15, 0.43, 0.52, 0.04], "other_optical_frequencies_cm-1": [178, 188, 237, 250, 259, 355, 361, 444, 502, 693, 811, 875], "highest_polar_longitudinal_frequency_cm-1": 950}, "measured": ["Measured on Mg3(VO4)2 (Cmce): static permittivity 9.4 (ceramic, microwave frequency).", "Measured on Mg3(VO4)2 (Cmce): static permittivity 7.9 (ceramic, microwave frequency, sintered at 950 C)."], "structure": {"cell": {"a": 5.992, "c": 13.728}, "sites": [["Mg", "9d", 0.5, 0, 0.5], ["V", "6c", 0, 0, 0.3759], ["O", "6c", 0, 0, 0.2445], ["O", "18h", 0.154, 0.846, 0.5824]], "relaxed_in": "r²SCAN", "starting_structure": "a calculated one from the Materials Project"}, "ground_state": {"method": "r²SCAN", "program": "dft", "energy_above_hull_meV_per_atom": 19, "magnetic_order": "none"}, "notes_on_the_results": {"notes": ["Of the 5.25 that the ions add to the mean permittivity, 1.34 comes from the vibration at 332 cm⁻¹ (kinetic energy 85% Mg and 14% O), 1.00 from that at 338 cm⁻¹ (76% Mg, 13% O and 11% V) and 0.86 from that at 262 cm⁻¹ (43% O, 42% Mg and 15% V). The polar vibrations' mean frequency, weighted by what each adds and taken over inverse squares, is 352 cm⁻¹.", "The lowest optical vibration's kinetic energy is 57% V and 43% O, and the highest one's 96% O.", "The structure's symmetry forbids piezoelectricity.", "The remaining notes are on the crystal's structure and ground state.", "The crystal lies 19 meV per atom above another structure of this formula, one from the Materials Project in space group Cmce."]}, "run_times": {"this_property": ["r²SCAN DFPT Γ-point phonons, permittivity and Born charges with their ground state (13 atoms, 4×4×4 k-mesh, further k-points of its own for the field's response): 18 s on 16 vCPUs (AMD EPYC)."]}}